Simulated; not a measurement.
{"formula": "RbAgPuTe3", "space_group": "Cmcm", "property": "effective masses", "method": {"name": "r²SCAN+rVV10 without spin–orbit coupling or phonons, as the bare bands' conductivity masses, averaged over each edge's carriers at 300 K", "program": "The DFT code and BoltzTraP2 26.3.1", "known_error": "We have no test on magnets or on bands as narrow as its electrons', whose masses depend strongly on the functional, and whose real carriers often hop as small polarons."}, "notes": ["A carrier's mass is the harmonic mean over directions.", "The distance to the next band is the least at one k-point, among the states within 0.1 eV of the edge.", "The moments are held in their order, which a real crystal may have lost at 300 K. Another order, even of nearly the same energy, can halve or double a heavy mass.", "Values are capped at 50 mₑ. A heavier mass is only rough, and the interpolation's noise can make it far too light.", "In reality an actinide's 5f bands are much changed by spin–orbit coupling and by correlation, which are left out, so the figures for any edge that is made of them are only a rough guide.", "The remaining notes are on the crystal's structure and ground state.", "A partly filled 5f shell has several states in r²SCAN, and a calculation can end in one that is up to 0.1 eV per atom above the lowest, with another gap and another ranking of the magnetic orders.", "The ground state's band edges weren't searched for again with spin–orbit coupling, so its gap with that may be too wide. The ground state's two gaps alone don't show whether spin–orbit coupling has inverted the bands.", "r²SCAN+rVV10 can choose the wrong magnetic order, or give one to a crystal that really has none."], "caution": "Some of these results are doubtful; see the notes after them.", "values": {"electron_mass_mₑ": 6.3, "electron_masses_by_direction_mₑ": {"along c": 4.1, "along a": 4.3, "along b": "over 50"}, "electron_density_of_states_mass_mₑ": 11, "effective_density_of_conduction_states_at_300_K_per_cm3": 9.1e+20, "distance_to_the_next_conduction_band_of_its_spin_eV": 0.0, "hole_mass_mₑ": 1.8, "hole_masses_by_direction_mₑ": {"along c": 1.0, "along a": 1.5, "along b": "over 50"}, "hole_density_of_states_mass_mₑ": 4.0, "effective_density_of_valence_states_at_300_K_per_cm3": 2e+20, "distance_to_the_next_valence_band_of_its_spin_eV": 0.0}, "structure": {"cell": {"a": 4.5, "b": 15.669, "c": 11.501}, "sites": [["Rb", "4c", 0, 0.2481, 0.25], ["Ag", "4c", 0, 0.5386, 0.25], ["Pu", "4a", 0, 0, 0], ["Te", "4c", 0, 0.9312, 0.25], ["Te", "8f", 0, 0.37, 0.5449]], "relaxed_in": "r²SCAN+rVV10", "starting_structure": "a calculated one from the Open Quantum Materials Database"}, "ground_state": {"method": "r²SCAN+rVV10", "program": "dft", "energy_above_hull_meV_per_atom": 10, "magnetic_order": "antiferromagnetic"}, "notes_on_the_results": {"notes": ["Spin–orbit coupling, which is left out, takes much of r²SCAN+rVV10's gap, so the real masses may be far from these, and even several times lighter.", "Electrons: 4.13 mₑ along c, 4.29 along a and 1800 along b, with a harmonic mean of 6.31. Their density-of-states mass, with all bands and valleys, is 10.9 mₑ. At the edge's own wavevector, the next band of its spin lies 0.01 eV higher. Among the states within 0.1 eV of the edge, that vertical distance falls to zero.", "Holes: 1.01 mₑ along c, 1.46 along a and 110 along b, with a harmonic mean of 1.78. Their density-of-states mass, with all bands and valleys, is 4.04 mₑ. Two bands of one spin meet at the edge, to within 5 meV.", "HSE06 leaves no gap, so the real crystal may be a semimetal without these band edges.", "The magnetic cell is twice as large as the crystal's primitive cell. That folds the bands, so the next band can be the same one, brought from another wavevector.", "The remaining notes are on the crystal's structure and ground state.", "The ground state's moments on plutonium are the spins alone, without the orbital moments that spin–orbit coupling brings. The real moments on plutonium, and their order, may be quite different, or they may vanish.", "In r²SCAN+rVV10, a gap as narrow as this crystal's is often half the real one, or less."]}, "run_times": {"this_property": ["r²SCAN+rVV10 single point with band energies, 9 runs (24 atoms, 144 k-points, spin-polarised): from 3.9 min (bands at 22 k-points) to 14 min (bands at 256 k-points) on 16 vCPUs (Intel Xeon), summing to 86 min.", "BoltzTraP2, band interpolation and Boltzmann transport (24 atoms, 28 bands, 625 irreducible k-points): 15 s on 4 vCPUs (AMD EPYC).", "Together these used 23 vCPU-hours."]}}